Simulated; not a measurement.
{"formula": "K4Na2Fe(HF2)3F6", "space_group": "P2", "property": "refractive index and optical absorption", "method": {"name": "r²SCAN+U by independent particles, moved to HSE06's gap, without excitons, local fields, phonons or spin–orbit coupling", "program": "dft", "known_error": "We have no test on magnets, and in our tests on 54 other crystals with direct gaps over 1.2 eV, it missed the refractive index measured below the gap by 3% on average."}, "notes": ["In a magnet one shift for all transitions is crude, and those within an ion's own shell, which colour many such crystals, are missing.", "The onsets share the error of HSE06's gap. In our tests on 44 magnetic insulators of 3d metals, HSE06 missed the measured gap, mostly an edge of absorption, by 0.7 eV on average, and was usually too wide.", "The remaining notes are on the crystal's structure and ground state.", "In our tests on five chlorides and bromides, the gap in r²SCAN with a U was up to 1.5 eV too narrow. We have tested no fluoride, whose gap may be several eV too narrow.", "r²SCAN+U can choose the wrong magnetic order, or give one to a crystal that really has none."], "caution": "The crystal's structure or ground state is in some doubt; see the notes after the results.", "values": {"refractive_index_at_long_wavelengths": 1.4, "electronic_permittivity": 1.97, "refractive_index_at_589_nm": 1.41, "refractive_index_at_589_nm_by_polarisation": {"at 35° from c": 1.4, "along b": 1.4, "at 39° from a": 1.42}, "birefringence_at_long_wavelengths": 0.022, "birefringence_at_589_nm": 0.022, "abbe_number": 81, "onset_of_direct_absorption_at_1_per_μm_eV": 6.43, "onset_above_band_gap_eV": 1.13, "onset_of_direct_absorption_at_10_per_μm_eV": 6.67, "direct_absorption_at_589_nm_per_μm": 0, "efficiency_of_an_ideal_solar_cell_0.5_μm_thick_by_direct_absorption_percent": 0.0}, "structure": {"cell": {"a": 5.8, "b": 5.936, "c": 8.403, "beta": 94.08}, "sites": [["K", "2e", 0.0661, 0, 0.7619], ["K", "2e", 0.4795, 0.4865, 0.2656], ["Na", "1a", 0, 0.5109, 0], ["Na", "1d", 0.5, 0.9872, 0.5], ["Fe", "1b", 0, 0.4903, 0.5], ["H", "1c", 0.5, 0.2629, 0], ["H", "2e", 0.3618, 0.893, 0.1283], ["F", "2e", -0.0005, 0.4892, 0.7315], ["F", "2e", 0.237, 0.719, 0.5135], ["F", "2e", 0.2372, 0.2587, 0.5119], ["F", "2e", 0.2511, 0.7947, 0.0381], ["F", "2e", 0.3038, 0.2797, 0.9844], ["F", "2e", 0.4614, 0.9775, 0.2361]], "relaxed_in": "r²SCAN+U (U = 2.5 eV on Fe)", "starting_structure": "a calculated one from the Materials Project"}, "ground_state": {"method": "r²SCAN+U", "program": "dft", "energy_above_hull_meV_per_atom": 21, "magnetic_order": "ferromagnetic", "kind_of_order_is_decided_in_this_method": false}, "notes_on_the_results": {"notes": ["Every transition is moved up by 1.47 eV, which makes the least direct gap 6.32 eV, as in HSE06. The band gap in HSE06 is 5.30 eV, and without a phonon or the flip of a spin nothing is absorbed between the two.", "The transition across r²SCAN+U's least direct gap, at Γ, is forbidden or nearly so: its Kane energy 2|p|²/m is under 0.01 eV. The first transition at that point whose mean Kane energy is 1 eV or more lies 2.90 eV higher.", "Some polarisation reaches 1 per μm at 6.41 eV, and at 6.60 eV all of them do, a spread of 0.19 eV. The first polarisation lies at 39° from c and the last at 22° from c, 60° apart. In between, the strongest absorption falls back to 0.66 per μm, at 6.53 eV.", "Up to 13 eV, the mean ε₂, smoothed by 0.1 eV, has peaks of 0.91 at 6.8 eV, 0.74 at 7.9 eV and 1.2 at 9.3 eV.", "The remaining notes are on the crystal's structure and ground state.", "The magnetic order is undecided, since the lowest states are too close to rank with confidence.", "The gap depends on the order: in r²SCAN+U and on the same k-points, another state, with opposed spins and no net moment, has a gap that is 0.11 eV wider."]}, "run_times": {"this_property": ["HSE06 single point with band energies (22 atoms, 24 k-points, bands at 6 k-points, spin-polarised): 79 s on 16 vCPUs (Intel Xeon).", "r²SCAN+U single point with independent-particle optics (22 atoms, 150 k-points, 75-point k-mesh for the optics, 150 bands, k·p interpolation between the k-points, spin-polarised): 64 s on 16 vCPUs (Intel Xeon).", "r²SCAN+U single point with independent-particle optics (22 atoms, 150 k-points, 1 k-point for the optics, 46 empty bands, spin-polarised): 65 s on 16 vCPUs (Intel Xeon).", "Together these used 55 vCPU-minutes."]}}